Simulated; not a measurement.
{"formula": "Ti12Zn3Sn", "space_group": "Pmmm", "property": "orbital make-up of the electronic states", "method": {"name": "r²SCAN, with Löwdin's projections of the states", "program": "our DFT code", "known_error": "In our tests on 61 crystals, our DFT code and VASP agreed within 0.05 eV on a centre and 1 point on a share nine times in ten, but another choice of orbitals often changes a share by 10 to 60% of itself, and typically moves a centre by 0.1 eV, or by 0.3 for an early metal's d and 0.7 for a metal's p."}, "notes": ["Our DFT code projects the states on free atoms' orbitals, made orthogonal by Löwdin's method, and our own script averages over energy, so counts and shares are approximate.", "A shell's centre is the mean energy of the middle 80% of its filled states, over all its element's atoms, and its marks are the means around their 10% and 90% points. Its count includes its share of the bonds, so a formally empty shell has one too.", "In our tests against measurement (in arXiv:1505.05245 and arXiv:2007.11150), r²SCAN put the d states of Zn and Cd 1.6 to 3.2 eV too high.", "Energies are from the Fermi level, and states are counted down to −17 eV. A shell may have gaps between its marks, so its centre is a mean and needn't be a level. Weight in a distant band can pull a mark far out, and the centre too.", "Densities of states are of both spins, and are converged to about 5%, except beside narrow peaks and in dips. Those at the Fermi level are averaged over about 0.1 eV, so beside a steep edge they take in its tail.", "The rest of the states lies in shells that aren't named, such as most elements' outer s, or in no orbital, as between the atoms. Most metals' empty p shells aren't projected on, so their neighbours' counts and shares take in part of that weight.", "These states are calculated without spin–orbit coupling, which would split Sn 5p."], "caution": "The crystal's structure or ground state is in some doubt; see the notes after the results.", "structure": {"cell": {"a": 5.091, "b": 5.098, "c": 10.199}, "sites": [["Ti", "2i", 0.2503, 0, 0], ["Ti", "2j", 0.2426, 0, 0.5], ["Ti", "2r", 0, 0.5, 0.1225], ["Ti", "2r", 0, 0.5, 0.3686], ["Ti", "4v", 0.5, 0.2484, 0.2436], ["Zn", "1f", 0.5, 0.5, 0], ["Zn", "2q", 0, 0, 0.2497], ["Sn", "1h", 0.5, 0.5, 0.5]], "relaxed_in": "r²SCAN", "starting_structure": "a calculated one from the Alexandria database"}, "values": {"filled_shells": {"Ti 3d": {"electrons_per_atom": 3.0, "centre_eV": -1.22, "lower_mark_eV": -3.2, "upper_mark_eV": -0.3}, "Zn 3d": {"electrons_per_atom": 9.9, "centre_eV": -7.13, "lower_mark_eV": -7.2, "upper_mark_eV": -7.1}, "Sn 5s": {"electrons_per_atom": 1.3, "centre_eV": -8.51, "lower_mark_eV": -9.1, "upper_mark_eV": -5.2}, "Sn 5p": {"electrons_per_atom": 3.3, "centre_eV": -3.26, "lower_mark_eV": -4.6, "upper_mark_eV": -1.3}}, "states_at_the_fermi_level_per_eV_per_atom": 0.61, "mean_states_per_eV_per_atom_in_ranges_from_the_fermi_level": {"−1.5 to 0 eV": 1.23, "−0.3 to 0 eV": 0.91, "0 to 0.3 eV": 1.1, "0 to 1.5 eV": 1.04}, "shares_at_the_fermi_level_percent": {"Ti 3d": 86, "Sn 5p": 2, "the rest": 12}, "states_at_the_fermi_level_per_eV_per_atom_of_its_element": {"Ti 3d": 0.69, "Zn 3d": 0.016, "Sn 5s": 0.017, "Sn 5p": 0.15}}, "ground_state": {"method": "r²SCAN", "program": "our DFT code", "energy_above_hull_meV_per_atom": 21, "magnetic_order": "antiferromagnetic"}, "notes_on_the_results": {"notes": ["Within 1.5 eV of the Fermi level the density of states, per eV and atom and averaged over about 0.1 eV, is highest (1.70) at +0.65 eV. It stays above half of that from +0.08 to +0.97 eV. Within 1.5 eV of the Fermi level it is lowest (0.40) at +1.20 eV.", "The remaining notes are on the crystal's structure and ground state.", "DFT often gives a metal weak moments that the real one lacks, so this one's may not be real."]}, "run_times": {"this_property": ["Our DFT code, r²SCAN single point with density of states (32 atoms, 112 k-points, 637-point k-mesh for the density of states, spin-polarised): 6.8 min on 16 vCPUs (AMD EPYC)."]}}